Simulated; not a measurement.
{"fragment": "Ti(CH3NCH2)", "formula": "TiC2H5N", "face": "C54-TiSi₂(111)", "about": "Part of a network of reactions for the thermal atomic layer deposition of TiSi2 on itself. The slab was cut from the crystal at rev-vdW-DF2's lattice (a = 4.805, b = 8.267, c = 8.541 Å), and is 6.9 Å thick, with its lowest 42% of atoms held and Si outermost. In rev-vdW-DF2 it had the lowest surface energy of 26 endings of 9 low-index faces that aren't polar, each in its smallest cell, at chemical potentials midway between those of the film's equilibria with its two neighbouring solids. In rev-vdW-DF2's tests of this slab with Cl, CO and an adatom, a finer k-mesh than the energies' moved an energy of adsorption by up to 0.01 eV (1.1%), a wider cell (where the site was the same) by 0.006 eV (0.5%), and more held layers by 0.04 eV (3.5%), where the percentages are of those energies' mean size. The film is taken to be this form of the crystal, though it may grow in another, or be amorphous.", "method": "Plane-wave PAW DFT. rev-vdW-DF2 made the structures and vibrations, from starts that learned potentials proposed, and r²SCAN+rVV10, optB88-vdW and RPBE are single points on those structures. optB88-vdW is close kin to rev-vdW-DF2, so their agreement shows little, and RPBE has no dispersion, so it binds large fragments too weakly. A star marks what is adsorbed. Each fragment is alone in its cell on a clean face, where a film that grows is crowded and rough. Energies are electronic, with no zero-point energy unless they say so. The slab is Ti24Si48, with its lowest 30 atoms held, in a cell of 1.36 nm² by 25 Å, with a dipole correction. Its k-mesh is 2×2 shifted for structures and 3×3 for energies, which are extrapolated from a Gaussian smearing of 0.2 eV. Each energy had a search for lower electronic states. rev-vdW-DF2's also tested for a magnet, and the other methods have spin only where it found one. Free molecules and solids were relaxed in rev-vdW-DF2 too, in cells and meshes of their own, and each method has one cutoff for them and the slab. Atoms count as bonded within 1.22 times the sum of their covalent radii plus 0.1 Å, and hollows of different stacking aren't told apart. Wavenumbers are with the slab held still, so by the reduced mass the stretch of a bond to one of its atoms is too low, by up to about half where that atom is much the lighter.", "search": "The learned potential PET-MAD relaxed 112 starts, which were made by docking it at random sites. It then tried 64 changes to the lowest. Another learned potential relaxed 144 more starts. DFT relaxed 5 of the proposed structures.", "known_errors": ["Against 9 binding energies of H, O and small molecules on Ru, Rh and Ir, derived from measurements, the mean absolute error was 0.33 eV (29% of the mean size) in rev-vdW-DF2, 0.49 (43%) in r²SCAN+rVV10, 0.33 (29%) in optB88-vdW and 0.29 (25%) in RPBE. In rev-vdW-DF2, all of them were too strong. RPBE's error is mostly that of NH₃ and two alkanes, which it binds too weakly or not at all. In rev-vdW-DF2, 7 differences between them of over 0.2 eV (0.61 on average) were 25% off, and 100% had the right sign. So rev-vdW-DF2 missed our pass mark (0.2 eV and 25%, with differences under 50% off and 85% right in sign). Trends between faces are barely tested. No measured case had a halogen, a precursor or a large ligand, or was on Mo or a compound.", "In all 26 whole reactions that were checked against tabulated enthalpies (of metal halides, carbonyls and RuO₄), all four methods put the way from the gaseous precursor to the film too far uphill, by a mean 1.6 to 1.9 eV a molecule (47% to 57% of the mean size). Their spread doesn't show this error, and how it's shared among the steps is unknown.", "A random 75 early fragments were searched again, about three times as hard and from another seed. In rev-vdW-DF2 that found a state over 0.1 eV lower (3% of a mean formation energy) in 6 of them, by at most 0.8 eV. The larger ones among them had had about 50 to 65 starts on PET-MAD, where later ones have 112."], "formation_energy_eV": {"reaction": "Ti(solid) + 2 CH4(g) + NH3(g) → Ti(CH3NCH2)* + 3 H2(g)", "rev-vdW-DF2": 1.01, "r²SCAN+rVV10": 1.23, "optB88-vdW": 0.93, "RPBE": 1.83, "range": "0.90 eV, 72% of their mean size (0.30 eV without RPBE)", "signs": "agree"}, "in_rev-vdW-DF2": {"bonded": "Ti to 4 Si and 1 Ti; C to 1 Si", "bonds_to_the_slab_Å": {"Ti1–Si(s)": [2.51, 2.59, 2.72, 2.72], "Ti1–Ti(s)": [2.67], "C2–Si(s)": [2.13]}, "own_bonds_Å": {"Ti1–C2": 2.35, "C2–H3": 1.11, "C2–H4": 1.11, "Ti1–N5": 1.86, "C2–N5": 1.44, "N5–C6": 1.44, "C6–H7": 1.1, "C6–H8": 1.11, "C6–H9": 1.1}, "bader_charge_e": 0.47, "bader_charges_e": {"Ti1": 1.31, "C2": -0.17, "H3": 0.02, "H4": 0.01, "N5": -1.12, "C6": 0.37, "H7": 0.02, "H8": 0.01, "H9": 0.01}, "work_function_eV": {"clean": 4.68, "with_it": 4.17}, "d_band_centre_of_the_bonded_atoms_when_clean_eV": 1.04, "largest_move_of_a_slab_atom_Å": 0.46, "wavenumbers_cm-1": "35 89 113 151 179 201 209 238 295 477 597 757 884 1061 1067 1136 1168 1205 1393 1421 1427 1442 2864 2887 2914 2932 3011", "poses_and_their_eV_above_it_on_the_structures_mesh": [["Ti to 4 Si and 2 Ti; C to 1 Si", -0.01], ["Ti to 4 Si and 1 Ti; C to 1 Si", 0.0], ["Ti to 4 Si and 2 Ti; N to 1 Si", 0.08], ["Ti to 4 Si and 2 Ti; C to 1 Si", 0.11]], "structure_Å": "Ti1 0.00 0.00 0.75; C2 1.34 1.54 1.91; H3 2.39 1.38 2.23; H4 1.03 2.58 2.12; N5 0.44 0.58 2.46; C6 0.09 0.66 3.86; H7 -0.66 -0.10 4.11; H8 -0.33 1.66 4.10; H9 0.98 0.50 4.50; Ti(s) 0.00 0.10 -1.92; Si(s) -1.08 -2.15 -0.52; Si(s) 1.67 1.61 -0.20; Si(s) 1.26 -2.30 0.03; Si(s) -1.90 1.61 0.05"}, "run_times": ["a search for a fragment's poses with the learned potential PET-MAD (81 atoms): 616 s on 16 vCPUs (AMD EPYC).", "relaxations with a learned potential, and not DFT (81 atoms): 27 s on one shared H100.", "rev-vdW-DF2 relaxation of a slab, 6 runs (72 to 81 atoms): 25 to 198 s each on 16 vCPUs (AMD EPYC).", "rev-vdW-DF2 single point on a slab, with a search for lower electronic states, 4 runs (72 to 81 atoms): 14 to 340 s each on 16 vCPUs (AMD EPYC).", "r²SCAN+rVV10 single point on a slab, with a search for lower electronic states, 2 runs (72 to 81 atoms): 85 to 153 s each on 16 vCPUs (AMD EPYC).", "optB88-vdW single point on a slab, with a search for lower electronic states, 2 runs (72 to 81 atoms): 27 to 50 s each on 16 vCPUs (AMD EPYC).", "RPBE single point on a slab, with a search for lower electronic states, 2 runs (72 to 81 atoms): 19 to 37 s each on 16 vCPUs (AMD EPYC).", "rev-vdW-DF2 force constants of an adsorbate by finite differences in the DFT code, 2 runs (81 atoms): 421 to 577 s each on 16 vCPUs (AMD EPYC)."]}